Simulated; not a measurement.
{"formula": "CdZnO2", "space_group": "Pna2_1", "property": "infrared spectrum", "method": {"name": "r²SCAN, from the harmonic vibrations at Γ and the Born charges", "program": "dft", "known_error": "In our tests of r²SCAN on 200 measured infrared and Raman lines of 41 crystals, half of the frequencies were within 1.6% and nine in ten within 7%, soft ones worst, but no intensity was compared with a measurement."}, "notes": ["By symmetry, the optical modes are 12A2, seen in Raman spectra alone; and 11A1 + 11B1 + 11B2, seen in both Raman and infrared spectra.", "Only a few kinds of bond are examined in naming a mode's motion, so it may also stretch others.", "The lines are at their harmonic, transverse frequencies. Stability away from Γ wasn't calculated. Intensities are areas, averaged over directions and for a mole of the formula as it's written. A relative one has the largest as 100, and is null where symmetry forbids the line. Brackets give the direction of the field that is absorbed. Only the main shares of the kinetic energy are given.", "The remaining notes are on the crystal's structure and ground state.", "The gap of an oxide of Zn, Cd, In or tetravalent Sn in r²SCAN is often half the real one."], "caution": "Some of these results are doubtful; see the notes after them.", "structure": {"cell": {"a": 5.896, "b": 6.891, "c": 5.452}, "sites": [["Cd", "4a", 0.0898, 0.1229, 0], ["Zn", "4a", 0.0765, 0.6266, 0.0028], ["O", "4a", 0.0614, 0.6076, 0.3634], ["O", "4a", 0.1004, 0.1423, 0.4069]], "relaxed_in": "r²SCAN", "starting_structure": "a calculated one from the Alexandria database"}, "values": {"infrared_active_lines": 33, "strongest_line_cm-1": 361, "its_intensity_km_per_mol": 648, "total_intensity_km_per_mol": 2192, "highest_polar_longitudinal_frequency_cm-1": 538, "lines": [{"frequency_cm-1": 61, "symmetry": "B1 (∥ a)", "relative_intensity": 0, "raman_active": true, "kinetic_energy": "Cd 65%, Zn 24%"}, {"frequency_cm-1": 64, "symmetry": "A1 (∥ c)", "relative_intensity": 0, "raman_active": true, "kinetic_energy": "Cd 82%"}, {"frequency_cm-1": 65, "symmetry": "A2", "relative_intensity": null, "raman_active": true, "kinetic_energy": "Cd 66%, Zn 22%"}, {"frequency_cm-1": 83, "symmetry": "A2", "relative_intensity": null, "raman_active": true, "kinetic_energy": "Cd 91%"}, {"frequency_cm-1": 88, "symmetry": "A1 (∥ c)", "relative_intensity": 0, "raman_active": true, "kinetic_energy": "Cd 72%, Zn 19%"}, {"frequency_cm-1": 92, "symmetry": "B1 (∥ a)", "relative_intensity": 0, "raman_active": true, "kinetic_energy": "Cd 68%, Zn 24%"}, {"frequency_cm-1": 93, "symmetry": "B2 (∥ b)", "relative_intensity": 0, "raman_active": true, "kinetic_energy": "Cd 67%, Zn 25%"}, {"frequency_cm-1": 107, "symmetry": "A2", "relative_intensity": null, "raman_active": true, "kinetic_energy": "Zn 47%, Cd 43%"}, {"frequency_cm-1": 114, "symmetry": "B2 (∥ b)", "relative_intensity": 0, "raman_active": true, "kinetic_energy": "Cd 92%"}, {"frequency_cm-1": 115, "symmetry": "A1 (∥ c)", "relative_intensity": 0, "raman_active": true, "kinetic_energy": "Zn 74%, Cd 16%"}, {"frequency_cm-1": 129, "symmetry": "A2", "relative_intensity": null, "raman_active": true, "kinetic_energy": "Zn 53%, Cd 39%"}, {"frequency_cm-1": 134, "symmetry": "B1 (∥ a)", "relative_intensity": 0, "raman_active": true, "kinetic_energy": "Zn 55%, Cd 38%"}, {"frequency_cm-1": 138, "symmetry": "A1 (∥ c)", "relative_intensity": 0, "raman_active": true, "kinetic_energy": "Zn 61%, Cd 31%"}, {"frequency_cm-1": 147, "symmetry": "B2 (∥ b)", "relative_intensity": 0, "raman_active": true, "kinetic_energy": "Zn 66%, Cd 27%"}, {"frequency_cm-1": 184, "symmetry": "B1 (∥ a)", "relative_intensity": 0, "raman_active": true, "kinetic_energy": "Zn 60%, Cd 33%"}, {"frequency_cm-1": 189, "symmetry": "A2", "relative_intensity": null, "raman_active": true, "kinetic_energy": "Zn 62%, Cd 32%"}, {"frequency_cm-1": 208, "symmetry": "A2", "relative_intensity": null, "raman_active": true, "kinetic_energy": "Zn 84%"}, {"frequency_cm-1": 210, "symmetry": "A1 (∥ c)", "relative_intensity": 0, "raman_active": true, "kinetic_energy": "Zn 72%, Cd 26%"}, {"frequency_cm-1": 211, "symmetry": "B2 (∥ b)", "relative_intensity": 0, "raman_active": true, "kinetic_energy": "Zn 72%, Cd 25%"}, {"frequency_cm-1": 222, "symmetry": "B2 (∥ b)", "relative_intensity": 0, "raman_active": true, "kinetic_energy": "Zn 75%, Cd 23%"}, {"frequency_cm-1": 225, "symmetry": "B1 (∥ a)", "relative_intensity": 0, "raman_active": true, "kinetic_energy": "Zn 72%, Cd 24%"}, {"frequency_cm-1": 333, "symmetry": "A1 (∥ c)", "relative_intensity": 96, "raman_active": true, "kinetic_energy": "O 85%"}, {"frequency_cm-1": 352, "symmetry": "A2", "relative_intensity": null, "raman_active": true, "kinetic_energy": "O 92%"}, {"frequency_cm-1": 361, "symmetry": "B1 (∥ a)", "relative_intensity": 100, "raman_active": true, "kinetic_energy": "O 85%"}, {"frequency_cm-1": 371, "symmetry": "B2 (∥ b)", "relative_intensity": 91, "raman_active": true, "kinetic_energy": "O 85%"}, {"frequency_cm-1": 376, "symmetry": "B1 (∥ a)", "relative_intensity": 2, "raman_active": true, "kinetic_energy": "O 91%"}, {"frequency_cm-1": 379, "symmetry": "A1 (∥ c)", "relative_intensity": 1, "raman_active": true, "kinetic_energy": "O 90%"}, {"frequency_cm-1": 398, "symmetry": "A2", "relative_intensity": null, "raman_active": true, "kinetic_energy": "O 88%", "motion": "stretches Zn–O"}, {"frequency_cm-1": 400, "symmetry": "B1 (∥ a)", "relative_intensity": 4, "raman_active": true, "kinetic_energy": "O 89%", "motion": "stretches Zn–O"}, {"frequency_cm-1": 404, "symmetry": "B2 (∥ b)", "relative_intensity": 14, "raman_active": true, "kinetic_energy": "O 94%"}, {"frequency_cm-1": 410, "symmetry": "A1 (∥ c)", "relative_intensity": 7, "raman_active": true, "kinetic_energy": "O 89%"}, {"frequency_cm-1": 422, "symmetry": "B2 (∥ b)", "relative_intensity": 6, "raman_active": true, "kinetic_energy": "O 90%", "motion": "stretches Zn–O"}, {"frequency_cm-1": 424, "symmetry": "A2", "relative_intensity": null, "raman_active": true, "kinetic_energy": "O 92%"}, {"frequency_cm-1": 452, "symmetry": "A1 (∥ c)", "relative_intensity": 3, "raman_active": true, "kinetic_energy": "O 91%", "motion": "stretches Zn–O"}, {"frequency_cm-1": 457, "symmetry": "A2", "relative_intensity": null, "raman_active": true, "kinetic_energy": "O 91%", "motion": "stretches Zn–O"}, {"frequency_cm-1": 463, "symmetry": "B2 (∥ b)", "relative_intensity": 0, "raman_active": true, "kinetic_energy": "O 96%"}, {"frequency_cm-1": 471, "symmetry": "B1 (∥ a)", "relative_intensity": 2, "raman_active": true, "kinetic_energy": "O 92%", "motion": "stretches Zn–O"}, {"frequency_cm-1": 473, "symmetry": "A1 (∥ c)", "relative_intensity": 0, "raman_active": true, "kinetic_energy": "O 96%", "motion": "stretches Zn–O"}, {"frequency_cm-1": 489, "symmetry": "B2 (∥ b)", "relative_intensity": 2, "raman_active": true, "kinetic_energy": "O 95%", "motion": "stretches Zn–O"}, {"frequency_cm-1": 491, "symmetry": "B1 (∥ a)", "relative_intensity": 2, "raman_active": true, "kinetic_energy": "O 95%", "motion": "stretches Zn–O"}, {"frequency_cm-1": 497, "symmetry": "A1 (∥ c)", "relative_intensity": 4, "raman_active": true, "kinetic_energy": "O 93%", "motion": "stretches Zn–O"}, {"frequency_cm-1": 498, "symmetry": "A2", "relative_intensity": null, "raman_active": true, "kinetic_energy": "O 94%", "motion": "stretches Zn–O"}, {"frequency_cm-1": 525, "symmetry": "A2", "relative_intensity": null, "raman_active": true, "kinetic_energy": "O 96%", "motion": "stretches Zn–O"}, {"frequency_cm-1": 536, "symmetry": "B1 (∥ a)", "relative_intensity": 0, "raman_active": true, "kinetic_energy": "O 96%", "motion": "stretches Zn–O"}, {"frequency_cm-1": 536, "symmetry": "B2 (∥ b)", "relative_intensity": 0, "raman_active": true, "kinetic_energy": "O 100%", "motion": "stretches Zn–O"}]}, "ground_state": {"method": "r²SCAN", "program": "dft", "energy_above_hull_meV_per_atom": 41, "magnetic_order": "none"}, "notes_on_the_results": {"notes": ["The second strongest line, at 333 cm⁻¹, is 96% as strong as the strongest, so a small error could make them change places.", "The Born charges, as means over directions and each element's atoms, are 2.30 for Cd, 2.18 for Zn and −2.24 for O.", "The remaining notes are on the crystal's structure and ground state.", "Learned potentials relaxed some other structures of this formula and put them higher, and DFT didn't calculate them, so one may still be lower."]}, "run_times": {"this_property": ["r²SCAN DFPT Γ-point phonons, permittivity and Born charges with their ground state (16 atoms, 160 k-points, further k-points of its own for the field's response): 6.5 min on 16 vCPUs (AMD EPYC)."]}}